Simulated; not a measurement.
{"material": "amorphous Al₀.₅Ti₀.₅O₁.₅N₀.₁₇ on monolayer WSe₂", "family": "amorphous insulators on monolayer channels", "design": {"channel": "WSe2", "host": "Al", "guest": "Ti", "share": 0.5, "nitrogen": 0.1}, "what": "one periodic stack of amorphous Al₀.₅Ti₀.₅O₁.₅N₀.₁₇ and monolayer WSe₂, with two interfaces", "formula": "Al25Ti25W12H8N9O78Se24", "method": "A stack is periodic, with one perfect trigonal prismatic sheet of 12 formula units between the two faces of a film of the insulator. The film was melted and quenched alone by the learned potential PET-MAD, with every mass set to 25 u, and four hydrogens on each face, which extra anions balance (two H₂O in an oxide). Restraints kept it within 21 Å, the anions apart, and each hydrogen on an anion near its face. That potential, with D3's dispersion, laid the sheet on the film and set the stack's height. Then r²SCAN+rVV10 relaxed its atoms for up to about eight steps at Γ, and r²SCAN at one other k-point lined up the sheet and the film's middle by the potentials at their atoms. The insulator's edges are medians over 6 cells of the glass alone, which PET-MAD quenched and r²SCAN relaxed. They are from PBE0 with 1/ε∞ of exact exchange, in one snapshot of PET-MAD's zero-point and 300 K vibrations. The sheet is cut from the 2H crystal, as r²SCAN+rVV10 relaxes that. Its edges are the free sheet's in HSE06, each moved as spin–orbit coupling moves r²SCAN's. The code is our DFT code, but for the crystal, the spin–orbit shifts and the glass's ε∞, which are VASP's.", "check_against_measurements": {"summary": "This method failed its check, against 20 barriers for holes by photoemission on MoS₂ and WS₂ of one or more layers. A change of insulator was 1.31 eV off (root mean square), where 0.5 was allowed and predicting no change gives 1.28. The values were 1.0 eV off, and the worst, one each of TiO₂ and ZnO, 2.5 eV. Three changes of channel on silica were 0.95 eV off, against 0.57. Six conduction edges by internal photoemission were from 0.4 eV too low to 1.4 eV too high. These figures are from before hydrogen was tethered to the anions in the melt. The channel's gap, which the barrier for electrons subtracts, is unchecked, as are the density, the permittivity and the bonds.", "properties": {}}, "caveats": ["The barriers rest on the dipoles of the film's faces, which the potential and the assumed amount of hydrogen set, and the standard errors leave that out. The potential feels no long-range field, and nothing keeps a film unpolarised. So a stack's barriers are for the film's middle, between faces whose own can differ by 2 eV. An insulator that is grown on a sheet may meet it quite differently, and its screening of the sheet's gap isn't included.", "A stack has a gap if r²SCAN gives it over 0.3 eV at its one k-point. The others are averaged in, and the mean is unsound if they are the majority.", "By our own rule, a cell is partly crystallised if its cations' strongest Bragg peak is over half a perfect crystal's. Glassy ones have 0.15 to 0.4 of it, and some lie between.", "The hybrid's gaps of these glasses can miss those of real films by about 2 eV either way. Silica's is 9.9 eV against a measured 8.9 (Afanas'ev and Stesmans, 2000).", "The quick quench leaves defects in some films, such as molecules of water, or silicon with under four anions."], "this_stack": {"electron_barrier_ev": 0.134, "hole_barrier_ev": 2.975, "r2scan_gap_at_one_k_point_ev": 1.355}, "mean_of_all_stacks": {"electron_barrier_ev": 0.276, "hole_barrier_ev": 2.832, "percent_with_a_gap": 100.0}, "partly_crystallised": false, "strongest_bragg_peak_of_the_cations": 0.172, "closest_pair_across_without_hydrogen": {"atoms": "Se–O", "angstrom": 2.67}, "hydrogens_on_no_anion": 0, "oxygens_with_two_or_more_hydrogens": 0, "quench_ps": 14.4, "structure_from_learned_potential": {"lattice_angstrom": [[11.424, 0.0, 0.0], [-5.712, 9.894, 0.0], [0.0, 0.0, 25.165]], "sites_fractional": [["W", 0.155, 0.6181, 0.0695], ["Se", 0.8226, 0.2871, 0.0015], ["Se", 0.8252, 0.2876, 0.1334], ["W", 0.3239, 0.9544, 0.0687], ["Se", 0.9915, 0.6211, 0.0026], ["Se", 0.9889, 0.6199, 0.1351], ["W", 0.1566, 0.1202, 0.0679], ["Se", 0.8245, 0.7879, 0.0021], ["Se", 0.8236, 0.788, 0.1346], ["W", 0.3238, 0.4535, 0.0679], ["Se", 0.9898, 0.1189, 0.0013], ["Se", 0.9904, 0.1208, 0.134], ["W", 0.4913, 0.7868, 0.0698], ["Se", 0.1568, 0.4544, 0.002], ["Se", 0.155, 0.4494, 0.1334], ["W", 0.4898, 0.2872, 0.0678], ["Se", 0.1579, 0.953, 0.0023], ["Se", 0.157, 0.9548, 0.1346], ["W", 0.6571, 0.6223, 0.0681], ["Se", 0.3236, 0.2869, 0.0016], ["Se", 0.3234, 0.287, 0.1338], ["W", 0.8236, 0.954, 0.0682], ["Se", 0.4902, 0.6219, 0.0024], ["Se", 0.4895, 0.6193, 0.135], ["W", 0.6572, 0.1212, 0.0683], ["Se", 0.3228, 0.7833, 0.0052], ["Se", 0.323, 0.7876, 0.1348], ["W", 0.8243, 0.4542, 0.068], ["Se", 0.4898, 0.1198, 0.0024], ["Se", 0.4909, 0.1221, 0.1345], ["W", 0.9901, 0.7874, 0.0687], ["Se", 0.6573, 0.4546, 0.002], ["Se", 0.6564, 0.4552, 0.133], ["W", 0.9891, 0.2854, 0.0671], ["Se", 0.6553, 0.9532, 0.0027], ["Se", 0.6584, 0.9556, 0.135], ["O", 0.041, 0.1583, 0.3301], ["N", 0.5532, 0.723, 0.5888], ["Al", 0.3185, 0.1888, 0.4265], ["O", 0.0932, 0.1098, 0.7856], ["Ti", 0.9018, 0.745, 0.7007], ["O", 0.796, 0.0785, 0.477], ["O", 0.764, 0.6479, 0.5668], ["O", 0.0724, 0.6966, 0.5488], ["O", 0.7808, 0.3102, 0.424], ["O", 0.3575, 0.5548, 0.4228], ["O", 0.1653, 0.9289, 0.8297], ["Ti", 0.8376, 0.6982, 0.416], ["O", 0.597, 0.1219, 0.3128], ["O", 0.4124, 0.6205, 0.682], ["Al", 0.9053, 0.6611, 0.5265], ["N", 0.987, 0.6699, 0.662], ["O", 0.6062, 0.1668, 0.5084], ["Ti", 0.3535, 0.6576, 0.6114], ["O", 0.8563, 0.6668, 0.3477], ["Al", 0.0198, 0.7802, 0.3234], ["O", 0.8859, 0.4162, 0.7369], ["O", 0.3189, 0.6656, 0.5307], ["O", 0.7489, 0.544, 0.7017], ["O", 0.8461, 0.9226, 0.8088], ["O", 0.5629, 0.837, 0.7599], ["O", 0.2975, 0.1375, 0.689], ["N", 0.5074, 0.1662, 0.6283], ["N", 0.6981, 0.471, 0.8178], ["O", 0.7239, 0.3473, 0.2361], ["Ti", 0.6365, 0.9509, 0.5967], ["Al", 0.9359, 0.1033, 0.7997], ["N", 0.863, 0.8877, 0.4061], ["O", 0.5288, 0.5956, 0.3334], ["O", 0.0825, 0.8067, 0.3904], ["Al", 0.1635, 0.1096, 0.312], ["Ti", 0.025, 0.3278, 0.7161], ["O", 0.5821, 0.3666, 0.543], ["Al", 0.1907, 0.5231, 0.404], ["O", 0.6488, 0.6042, 0.4162], ["O", 0.3557, 0.9091, 0.9115], ["O", 0.9887, 0.4003, 0.6497], ["Ti", 0.0232, 0.911, 0.7929], ["O", 0.274, 0.752, 0.6262], ["O", 0.477, 0.5395, 0.5112], ["Ti", 0.5884, 0.7565, 0.6976], ["Ti", 0.3026, 0.0834, 0.6094], ["Ti", 0.3393, 0.4223, 0.6767], ["O", 0.0285, 0.9355, 0.3072], ["O", 0.7539, 0.8557, 0.2893], ["O", 0.1509, 0.9258, 0.6183], ["O", 0.0434, 0.3613, 0.407], ["Al", 0.7357, 0.7737, 0.5974], ["Ti", 0.2573, 0.7152, 0.2907], ["O", 0.5867, 0.8167, 0.8678], ["Ti", 0.4693, 0.1596, 0.7013], ["O", 0.8113, 0.0712, 0.3664], ["Ti", 0.6199, 0.4998, 0.7519], ["O", 0.9647, 0.3988, 0.5285], ["Ti", 0.8847, 0.9615, 0.3357], ["O", 0.3458, 0.0053, 0.5504], ["Ti", 0.5181, 0.9583, 0.3412], ["N", 0.1591, 0.2833, 0.6902], ["Al", 0.533, 0.6749, 0.4029], ["O", 0.4355, 0.1252, 0.4377], ["O", 0.2303, 0.6034, 0.2345], ["O", 0.8855, 0.318, 0.3151], ["O", 0.2929, 0.6487, 0.8594], ["O", 0.9083, 0.177, 0.8554], ["O", 0.1187, 0.5837, 0.4513], ["Al", 0.5926, 0.2775, 0.8208], ["Ti", 0.5643, 0.4992, 0.566], ["O", 0.9234, 0.7333, 0.772], ["O", 0.256, 0.2777, 0.4742], ["Al", 0.6177, 0.1872, 0.4385], ["Al", 0.582, 0.7561, 0.3023], ["O", 0.3422, 0.9005, 0.3494], ["Al", 0.1556, 0.1998, 0.531], ["O", 0.7732, 0.4021, 0.6118], ["Al", 0.8546, 0.4511, 0.8021], ["Al", 0.3329, 0.9919, 0.8555], ["Ti", 0.9324, 0.431, 0.4613], ["O", 0.116, 0.7435, 0.282], ["O", 0.2249, 0.6069, 0.3447], ["O", 0.2311, 0.4823, 0.6074], ["O", 0.2498, 0.1851, 0.2549], ["Ti", 0.4245, 0.8142, 0.8778], ["Ti", 0.4443, 0.9968, 0.502], ["O", 0.7443, 0.1401, 0.5831], ["Ti", 0.7145, 0.9608, 0.4267], ["Ti", 0.2474, 0.9351, 0.4053], ["O", 0.9298, 0.7924, 0.4848], ["Ti", 0.8757, 0.1077, 0.5435], ["N", 0.797, 0.9477, 0.5788], ["O", 0.4582, 0.4346, 0.6236], ["O", 0.0332, 0.9384, 0.7155], ["Al", 0.1991, 0.7024, 0.5021], ["O", 0.7553, 0.7701, 0.6679], ["O", 0.6452, 0.3917, 0.3375], ["Ti", 0.7235, 0.3049, 0.3054], ["O", 0.4403, 0.4235, 0.7321], ["N", 0.4375, 0.174, 0.8547], ["Ti", 0.1708, 0.5923, 0.8032], ["O", 0.2934, 0.8517, 0.4626], ["O", 0.5765, 0.2913, 0.75], ["O", 0.1788, 0.0245, 0.452], ["O", 0.5828, 0.021, 0.4167], ["Al", 0.0568, 0.3945, 0.5877], ["O", 0.262, 0.1923, 0.5764], ["O", 0.5235, 0.9051, 0.5347], ["Al", 0.3855, 0.4371, 0.4581], ["O", 0.5939, 0.7838, 0.4608], ["Ti", 0.8759, 0.4816, 0.6708], ["Al", 0.4203, 0.865, 0.7563], ["O", 0.2605, 0.7213, 0.7545], ["O", 0.0504, 0.2453, 0.5677], ["O", 0.4277, 0.9244, 0.8211], ["O", 0.0059, 0.0664, 0.5058], ["Al", 0.9523, 0.2422, 0.356], ["O", 0.1289, 0.4329, 0.7712], ["O", 0.6412, 0.6729, 0.7658], ["O", 0.0095, 0.559, 0.8297], ["Al", 0.6648, 0.8116, 0.809], ["Al", 0.1288, 0.7648, 0.6168], ["O", 0.2654, 0.1054, 0.363], ["O", 0.5963, 0.9032, 0.6663], ["N", 0.4716, 0.8225, 0.2778], ["O", 0.4367, 0.3646, 0.4069], ["O", 0.576, 0.8254, 0.3666], ["Al", 0.5701, 0.476, 0.3634], ["O", 0.8656, 0.5532, 0.47], ["O", 0.9036, 0.1677, 0.7421], ["Al", 0.4956, 0.724, 0.5192], ["O", 0.7511, 0.282, 0.832], ["Al", 0.1451, 0.1247, 0.7162], ["Al", 0.0025, 0.9547, 0.4593], ["O", 0.443, 0.0022, 0.7203], ["Ti", 0.6426, 0.2519, 0.5792], ["H", 0.3352, 0.1901, 0.2497], ["H", 0.6726, 0.387, 0.2227], ["H", 0.4908, 0.8623, 0.2403], ["H", 0.1384, 0.5329, 0.2284], ["H", 0.9807, 0.2626, 0.8673], ["H", 0.7186, 0.5358, 0.8487], ["H", 0.7908, 0.2244, 0.8404], ["H", 0.3851, 0.2234, 0.8604]]}, "structure_after_r2scan": {"lattice_angstrom": [[11.424, 0.0, 0.0], [-5.712, 9.894, 0.0], [0.0, 0.0, 25.165]], "sites_fractional": [["W", 0.2326, 0.6194, 0.0615], ["Se", 0.9001, 0.2868, 0.9948], ["Se", 0.9001, 0.2888, 0.1275], ["W", 0.4008, 0.9554, 0.0615], ["Se", 0.0691, 0.6233, 0.9942], ["Se", 0.0669, 0.6205, 0.1279], ["W", 0.2331, 0.1224, 0.0633], ["Se", 0.9014, 0.789, 0.9952], ["Se", 0.9002, 0.7873, 0.1281], ["W", 0.4012, 0.4547, 0.062], ["Se", 0.0677, 0.1207, 0.9957], ["Se", 0.0657, 0.1217, 0.1291], ["W", 0.5697, 0.7869, 0.0624], ["Se", 0.234, 0.4534, 0.9952], ["Se", 0.2333, 0.4535, 0.1278], ["W", 0.5668, 0.2864, 0.0611], ["Se", 0.2329, 0.9579, 0.9972], ["Se", 0.2341, 0.954, 0.1288], ["W", 0.7338, 0.622, 0.061], ["Se", 0.3993, 0.2871, 0.9957], ["Se", 0.4027, 0.2889, 0.1287], ["W", 0.901, 0.955, 0.0621], ["Se", 0.5667, 0.6206, 0.995], ["Se", 0.5684, 0.6205, 0.1287], ["W", 0.7327, 0.1208, 0.0615], ["Se", 0.4039, 0.7869, 0.9968], ["Se", 0.4002, 0.7869, 0.1276], ["W", 0.9026, 0.4558, 0.0605], ["Se", 0.5661, 0.1198, 0.9944], ["Se", 0.5668, 0.1208, 0.1281], ["W", 0.0673, 0.7875, 0.0619], ["Se", 0.7336, 0.4544, 0.9946], ["Se", 0.7354, 0.4558, 0.1258], ["W", 0.0667, 0.287, 0.0616], ["Se", 0.7346, 0.9545, 0.9955], ["Se", 0.7345, 0.9556, 0.1286], ["O", 0.0214, 0.1621, 0.3332], ["N", 0.5342, 0.7249, 0.5899], ["Al", 0.3012, 0.1921, 0.4284], ["O", 0.0736, 0.1081, 0.7861], ["Ti", 0.8802, 0.7449, 0.7023], ["O", 0.7763, 0.0799, 0.4792], ["O", 0.7449, 0.6483, 0.5679], ["O", 0.0543, 0.699, 0.5499], ["O", 0.7641, 0.3104, 0.4263], ["O", 0.3396, 0.5573, 0.4244], ["O", 0.1468, 0.9263, 0.8281], ["Ti", 0.8232, 0.7021, 0.4156], ["O", 0.5761, 0.12, 0.3152], ["O", 0.3957, 0.6235, 0.684], ["Al", 0.8864, 0.6622, 0.5273], ["N", 0.9653, 0.6696, 0.6627], ["O", 0.589, 0.1683, 0.5098], ["Ti", 0.3359, 0.6605, 0.6138], ["O", 0.8404, 0.6726, 0.347], ["Al", 0.0057, 0.7866, 0.3235], ["O", 0.8649, 0.4175, 0.7384], ["O", 0.2994, 0.6657, 0.5321], ["O", 0.7269, 0.5425, 0.7024], ["O", 0.8285, 0.9215, 0.8103], ["O", 0.5506, 0.8409, 0.7614], ["O", 0.2759, 0.1334, 0.6915], ["N", 0.4891, 0.1694, 0.6323], ["N", 0.6791, 0.4718, 0.8202], ["O", 0.6976, 0.3343, 0.2355], ["Ti", 0.6168, 0.9517, 0.5978], ["Al", 0.9174, 0.1026, 0.8009], ["N", 0.8471, 0.8914, 0.4075], ["O", 0.5111, 0.5975, 0.3348], ["O", 0.0614, 0.8096, 0.3921], ["Al", 0.1463, 0.1178, 0.314], ["Ti", 0.0058, 0.3271, 0.7161], ["O", 0.5572, 0.3634, 0.5444], ["Al", 0.1733, 0.5256, 0.4047], ["O", 0.6341, 0.6076, 0.417], ["O", 0.3082, 0.8801, 0.9098], ["O", 0.9683, 0.4014, 0.6508], ["Ti", 0.0033, 0.9092, 0.794], ["O", 0.2562, 0.7559, 0.6275], ["O", 0.4586, 0.5416, 0.5129], ["Ti", 0.5711, 0.7591, 0.6995], ["Ti", 0.2828, 0.0846, 0.6124], ["Ti", 0.3183, 0.4234, 0.6778], ["O", 0.0136, 0.9428, 0.3084], ["O", 0.7346, 0.8585, 0.2916], ["O", 0.1312, 0.9267, 0.6191], ["O", 0.0256, 0.3641, 0.4086], ["Al", 0.7157, 0.7739, 0.5985], ["Ti", 0.2341, 0.7038, 0.2875], ["O", 0.5656, 0.8087, 0.8697], ["Ti", 0.4489, 0.1601, 0.7054], ["O", 0.7916, 0.0722, 0.3684], ["Ti", 0.5993, 0.4976, 0.7534], ["O", 0.9519, 0.4064, 0.53], ["Ti", 0.867, 0.9648, 0.3369], ["O", 0.3326, 0.0124, 0.5536], ["Ti", 0.4948, 0.957, 0.3434], ["N", 0.1381, 0.2801, 0.6896], ["Al", 0.5161, 0.6765, 0.4042], ["O", 0.418, 0.1289, 0.4398], ["O", 0.1939, 0.5849, 0.2339], ["O", 0.8634, 0.3188, 0.3179], ["O", 0.2766, 0.6372, 0.8585], ["O", 0.8925, 0.185, 0.8537], ["O", 0.1019, 0.588, 0.4513], ["Al", 0.5735, 0.2776, 0.8246], ["Ti", 0.5451, 0.4993, 0.5674], ["O", 0.9031, 0.7311, 0.7727], ["O", 0.2387, 0.2798, 0.4768], ["Al", 0.5996, 0.1884, 0.4399], ["Al", 0.5623, 0.7576, 0.3038], ["O", 0.3223, 0.9051, 0.3535], ["Al", 0.1371, 0.2014, 0.5335], ["O", 0.7522, 0.4011, 0.6127], ["Al", 0.8363, 0.4517, 0.8044], ["Al", 0.3125, 0.9833, 0.8564], ["Ti", 0.9162, 0.4336, 0.4624], ["O", 0.1059, 0.7521, 0.2832], ["O", 0.211, 0.6064, 0.3443], ["O", 0.2132, 0.4846, 0.6105], ["O", 0.2306, 0.2113, 0.2594], ["Ti", 0.3997, 0.8003, 0.8819], ["Ti", 0.4259, 0.9999, 0.504], ["O", 0.7248, 0.1402, 0.5848], ["Ti", 0.6956, 0.9628, 0.4285], ["Ti", 0.2272, 0.9379, 0.4076], ["O", 0.9111, 0.7937, 0.4857], ["Ti", 0.8569, 0.1096, 0.5457], ["N", 0.7787, 0.9486, 0.5801], ["O", 0.4409, 0.4382, 0.6254], ["O", 0.0095, 0.9364, 0.7158], ["Al", 0.1804, 0.7033, 0.5034], ["O", 0.7343, 0.7702, 0.6691], ["O", 0.6285, 0.3926, 0.3394], ["Ti", 0.7016, 0.3029, 0.3056], ["O", 0.419, 0.4224, 0.7328], ["N", 0.4162, 0.1668, 0.8566], ["Ti", 0.1539, 0.5918, 0.8034], ["O", 0.2736, 0.8556, 0.4656], ["O", 0.5569, 0.294, 0.7533], ["O", 0.1613, 0.0278, 0.4549], ["O", 0.5631, 0.0216, 0.4188], ["Al", 0.0396, 0.3978, 0.5895], ["O", 0.2433, 0.1953, 0.5797], ["O", 0.5032, 0.9063, 0.5366], ["Al", 0.3666, 0.4392, 0.4599], ["O", 0.575, 0.7852, 0.4624], ["Ti", 0.8545, 0.4812, 0.6726], ["Al", 0.4072, 0.8682, 0.7607], ["O", 0.2463, 0.7263, 0.757], ["O", 0.0323, 0.2484, 0.5696], ["O", 0.4181, 0.9241, 0.8258], ["O", 0.9875, 0.0685, 0.5083], ["Al", 0.9309, 0.2434, 0.3584], ["O", 0.1162, 0.4379, 0.7675], ["O", 0.6229, 0.672, 0.7671], ["O", 0.994, 0.5608, 0.8297], ["Al", 0.6469, 0.8097, 0.8114], ["Al", 0.109, 0.7654, 0.618], ["O", 0.245, 0.1082, 0.3654], ["O", 0.5734, 0.9029, 0.6668], ["N", 0.4481, 0.82, 0.2793], ["O", 0.4198, 0.3681, 0.4089], ["O", 0.5559, 0.8263, 0.3682], ["Al", 0.5529, 0.478, 0.3645], ["O", 0.849, 0.5549, 0.4708], ["O", 0.8851, 0.1685, 0.7437], ["Al", 0.476, 0.7238, 0.5205], ["O", 0.7327, 0.2834, 0.8334], ["Al", 0.1232, 0.1223, 0.7171], ["Al", 0.9847, 0.957, 0.4618], ["O", 0.4283, 0.0047, 0.7241], ["Ti", 0.6206, 0.2521, 0.581], ["H", 0.304, 0.2069, 0.2431], ["H", 0.6434, 0.3704, 0.2217], ["H", 0.4677, 0.8627, 0.2423], ["H", 0.1779, 0.4938, 0.2358], ["H", 0.9064, 0.1725, 0.8902], ["H", 0.6994, 0.5404, 0.8496], ["H", 0.7758, 0.2292, 0.843], ["H", 0.3616, 0.2135, 0.8633]]}, "definitions": "The barrier for holes is the channel's valence edge less the insulator's, and that for electrons is the insulator's conduction edge less the channel's. By our own rule, the glass's valence edge passes over one filled level for every 20 anions, which in oxides usually puts it 0.2 to 0.7 eV under the highest, and with nitrogen can put it further. Its conduction edge passes over up to as many empty levels that are spread over fewer than ten atoms.", "run_times": ["r²SCAN and HSE06 on the channel in our DFT code, 2 runs (3 to 12 atoms): 24 to 45 s each on 16 vCPUs (AMD EPYC, Intel Xeon).", "melt, quench and vibrations of the glass with PET-MAD, 6 runs (112 atoms): 2,227 to 2,305 s each on 4 vCPUs (AMD EPYC).", "r²SCAN relaxation of the glass in our DFT code, 6 runs (112 atoms): 220 to 938 s each on 16 vCPUs (AMD EPYC).", "levels of the glass in our DFT code, once with HSE06 and twice with dielectric-dependent PBE0, 6 runs (112 atoms): 280 to 652 s each on 16 vCPUs (AMD EPYC).", "melt and quench of the film with PET-MAD, 16 runs (145 atoms): 2,297 to 2,906 s each on 4 vCPUs (AMD EPYC, Intel Xeon).", "relaxation of the sheet on the film with PET-MAD and D3, 16 runs (181 atoms): 449 to 1,106 s each on 4 vCPUs (AMD EPYC, Intel Xeon).", "r²SCAN+rVV10 relaxation of the stack in our DFT code, 16 runs (181 atoms): 94 to 203 s each on 16 vCPUs (AMD EPYC, Intel Xeon)."]}